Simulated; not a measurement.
{"material": "amorphous Zr₅₇Ti₂₂Y₂₁ oxide", "nominal_atomic_percent": {"O": 65.46, "Ti": 7.6, "Y": 7.25, "Zr": 19.69}, "how_its_cells_were_made": "The learned potential PET-MAD-S 1.6 cooled 6 melts of about 101 atoms (starting temperature 3700 to 4300 K) at 81 to 95 K/ps, with its pressure corrected to DFT's, to 45% of their starting temperature, and then to 300 K in a few ps. VASP, in r²SCAN+rVV10 without spin, then relaxed each glass's atoms and volume at 0 K. Springs kept the hot anions from pairing. So fast a quench leaves more disorder than a real glass has, and the composition may really crystallise or unmix.", "cells": 6, "density": {"method": "The volume that VASP's r²SCAN+rVV10 gave after the learned potential's quench.", "known_error": "It was 4% from the measured density (root mean square) in 45 oxide glasses and dense films.", "g_per_cm3": 5.12}, "thermal_conductivity": {"method": "Calculated by the harmonic theory of Allen and Feldman, in r²SCAN+rVV10 without spin, by our plane-wave PAW DFT code. That relaxed each cell's atoms again at its volume, to 0.003 eV/Å, and found its force constants by perturbation theory, at 500 eV and Γ. They were interpolated to 4×4×4 wavevectors, with the long-ranged forces of the Born charges. A mode's diffusivity sums its couplings to the others by the heat flux, and we gave that sum's delta function a Gaussian's standard deviation of 1.1 to 1.2 meV, which is four spacings of the lower half of the modes. The modes have Bose–Einstein statistics, and the structure is frozen at every temperature. Anharmonicity, the long free paths of sound waves, any electrons' heat and a film's interfaces are left out.", "known_error": "It usually reads low, and it failed its check on films. For about 55 bulk oxide glasses at room temperature, it gave a median 0.8 of the measured value, and 0.65 to 1.1 for eight in ten. About a quarter of those were measured as diffusivities, which we multiplied by our own heat capacities. For 19 oxide and nitride films the median was 0.8 too, but that range was 0.5 to 1.6, and it predicted the changes between one laboratory's films no better than assuming none. In–Zn and In–Ga–Zn oxides read 0.45 to 0.75, and no oxide of Hf or Zr could be checked. Other temperatures are nearly unchecked, and the cold values can be much lower still, as Si₃N₄'s was at 100 K.", "numerical_tests": "In tests on three to fourteen oxide cells each, other k-points, a higher cutoff or HSE06 moved the value at 300 K by under 2%. Twice the atoms moved Al₂O₃'s by 2%, and SiO₂'s by −1 ± 8%. VASP's force constants, with our own sum, agreed within 3% in two cells.", "cautions": ["Some of these results are doubtful; see the notes after them."], "at_300_k_w_per_m_k": 1.04, "its_standard_error_over_the_cells": 0.01, "by_cell_at_300_k_w_per_m_k": {"1": 0.982, "2": 1.04, "3": 1.03, "4": 1.07, "5": 1.08, "6": 1.06}, "thermal_diffusivity_at_300_k_mm2_per_s": 0.414, "by_temperature_w_per_m_k": {"100 K": 0.497, "150 K": 0.71, "200 K": 0.862, "250 K": 0.968, "300 K": 1.04, "400 K": 1.13, "500 K": 1.18, "600 K": 1.21}, "notes_on_the_results": {"cautions": ["In cell 6, some interpolated modes away from Γ are imaginary, and are left out."]}}, "minimum_thermal_conductivity": {"method": "Cahill and Pohl's formula, for comparison, with the speeds of sound from Voigt's averages of VASP's r²SCAN+rVV10 elastic constants. For those a learned potential proposed how the ions follow a strain.", "known_error": "For about 75 oxides and nitrides, the value at 300 K was a median 1.0 times the measured one, and 0.7 to 1.6 for eight in ten. Such cells' Young's moduli average about a fifth under the measured ones, so the speeds are probably a tenth low.", "longitudinal_and_transverse_speeds_km_per_s": [6.06, 3.08], "at_300_k_w_per_m_k": 1.1, "at_high_temperature_w_per_m_k": 1.3}, "thermodynamics": {"method": "Our harmonic sums over the same r²SCAN+rVV10 modes of our DFT code, at constant volume.", "known_error": "They weren't checked against measurements. They leave out anharmonicity, expansion, the glass transition and the configurational entropy.", "heat_capacity_j_per_g_k": {"100 K": 0.189, "150 K": 0.299, "200 K": 0.384, "250 K": 0.447, "300 K": 0.492, "400 K": 0.548, "500 K": 0.579, "600 K": 0.598}, "vibrational_entropy_at_300_k_j_per_k_and_mole_of_atoms": 18.9, "zero_point_energy_mev_per_atom": 68.1}, "vibrations": {"method": "Our sums over the same harmonic r²SCAN+rVV10 modes and Allen–Feldman diffusivities of our DFT code, with the cells pooled. A participation ratio is 1 where all atoms share a mode's energy equally.", "known_error": "They weren't checked against measurements. In four cells of various glasses, VASP's wavenumbers agreed within about 5 cm⁻¹ (root mean square). So small a cell describes the lowest band poorly, and overstates a localised mode's participation ratio.", "columns": ["per cent of the modes", "their mean diffusivity in mm²/s", "per cent of the conductivity at 300 K", "their mean participation ratio at Γ", "per cent of the infrared intensity at Γ, by the Born charges of every cell"], "by_wavenumber_per_cm": {"0 to 50": [1.0, 1.279, 4.2, 0.16, 0.1], "50 to 100": [5.2, 0.679, 11.1, 0.29, 0.9], "100 to 150": [8.8, 0.529, 14.3, 0.31, 1.7], "150 to 200": [9.2, 0.481, 13.2, 0.37, 4.1], "200 to 250": [9.1, 0.433, 11.4, 0.44, 7.2], "250 to 300": [9.0, 0.38, 9.5, 0.46, 11.5], "300 to 350": [8.5, 0.341, 7.6, 0.46, 13.5], "350 to 400": [8.2, 0.333, 6.7, 0.41, 15.1], "400 to 450": [7.9, 0.328, 5.9, 0.41, 13.0], "450 to 500": [7.6, 0.305, 4.9, 0.37, 9.4], "500 to 550": [6.4, 0.295, 3.6, 0.35, 7.9], "550 to 600": [5.3, 0.273, 2.5, 0.3, 5.4], "600 to 650": [3.4, 0.279, 1.5, 0.28, 3.3], "650 to 700": [3.1, 0.313, 1.4, 0.29, 2.1], "700 to 750": [3.3, 0.291, 1.2, 0.26, 2.0], "750 to 800": [2.5, 0.237, 0.7, 0.17, 1.4], "800 to 850": [1.3, 0.166, 0.2, 0.07, 1.0], "850 to 900": [0.2, 0.12, 0.0, 0.04, 0.3]}}, "dielectric_response": {"method": "Perturbation theory in r²SCAN+rVV10 by our DFT code, on a shifted 2×2×2 mesh, with the ions' part from the harmonic modes at Γ. One soft mode can dominate that part in a cell, so these are medians over every cell.", "known_error": "These weren't themselves checked against measurements. In 356 oxide cells both constants were a median 2% above those of a method in VASP, whose static constant erred by about 25% against measured oxides. That one was 1.6 to 1.8 times too high for five of nine films with much La or Zr, and only 0.4 to 0.6 of the four highest measured constants, those of Nb₂O₅, SrTa₂O₆, LaLuO₃ and a bismuth borate.", "electronic_dielectric_constant": 4.77, "static_dielectric_constant": 24.8, "mean_born_charges_e": {"O": -2.58, "Ti": 4.92, "Y": 3.97, "Zr": 5.2}}, "run_times": ["r²SCAN+rVV10 relaxation, perturbation theory with a field and Allen–Feldman sums in our DFT code, 6 runs (99 to 104 atoms): 529 to 739 s each on 16 vCPUs (AMD EPYC)."]}